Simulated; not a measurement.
{"formula": "Ba3MnNb2O9", "space_group": "P-3m1", "property": "Bader charges", "method": {"name": "r²SCAN+U (U = 1.7 eV on Mn), with Bader's analysis of the density", "program": "our DFT code", "known_error": "In our tests on over 100 crystals, our DFT code's and VASP's mean charges of an element differed by 0.01 e in the median, and by about 0.3 e at most, in perchlorates, where our DFT code's match a calculation with all the electrons."}, "notes": ["A Bader charge is not an oxidation state: in a salt it's usually smaller, and in an alloy it also counts how the atoms share the space.", "Our own script averages the atoms' charges, and gives any maximum of the density on a bond between two like atoms of a non-metal or metalloid to those atoms.", "The remaining notes are on the crystal's structure and ground state.", "In our tests on oxides of divalent Mn or Ni, the gap in r²SCAN with a U was mostly too narrow, by up to 1.8 eV.", "r²SCAN+U can choose the wrong magnetic order, or give one to a crystal that really has none."], "structure": {"cell": {"a": 5.831, "c": 7.169}, "sites": [["Ba", "1a", 0, 0, 0], ["Ba", "2d", "1/3", "2/3", 0.3338], ["Mn", "1b", 0, 0, 0.5], ["Nb", "2d", "1/3", "2/3", 0.8252], ["O", "3e", 0.5, 0, 0], ["O", "6i", 0.1739, 0.8261, 0.6791]], "relaxed_in": "r²SCAN+U (U = 1.7 eV on Mn)", "starting_structure": "a measured one from the Crystallography Open Database"}, "values": {"mean_charges_e": {"Ba": 1.6, "Mn": 1.56, "Nb": 2.81, "O": -1.33}, "mean_basin_volumes_Å3": {"Ba": 21.8, "Mn": 9.5, "Nb": 8.9, "O": 13.1}}, "ground_state": {"method": "r²SCAN+U", "program": "our DFT code", "energy_above_hull_meV_per_atom": 0, "magnetic_order": "antiferromagnetic"}, "run_times": {"this_property": ["Our DFT code, r²SCAN+U single point with Bader charges (30 atoms, 144 k-points, spin-polarised): 31 s on 16 vCPUs (AMD EPYC)."]}}